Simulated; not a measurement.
{"material": "amorphous Ge₃₂S₃₈Te₃₀", "nominal_atomic_percent": {"Ge": 32.0, "S": 38.0, "Te": 30.0}, "how_its_cells_were_made": "A learned potential (a NEP) cooled 6 melts of about 100 atoms (starting temperature 1200 K) at 0.7 K/ps, under 0.3 GPa, and another, PET-MAD, annealed them. VASP, in r²SCAN+rVV10 without spin, then relaxed each glass's atoms and volume at 0 K. The melts were cooled under a load, which was chosen to bring six trial glasses near their measured densities. So fast a quench leaves more disorder than a real glass has, and the composition may really crystallise or unmix.", "cell": "Number 2 of 6. One cell's values scatter about the glass's.", "atoms_in_the_cell": {"Ge": 32, "S": 38, "Te": 30}, "structure": {"method": "A learned potential's quench, last relaxed in r²SCAN+rVV10 by our DFT code.", "cubic_cell_side_angstrom": 14.422, "positions_angstrom": {"Ge": [[14.3, 5.63, 2.18], [11.13, 11.6, 3.11], [14.19, 8.83, 0.79], [9.1, 10.66, 0.45], [6.73, 5.96, 11.55], [6.68, 7.67, 4.24], [2.9, 8.24, 11.47], [4.16, 9.59, 5.23], [13.61, 2.77, 7.28], [13.11, 2.01, 11.54], [10.14, 0.87, 12.77], [12.11, 3.16, 3.9], [10.3, 12.77, 6.14], [12.33, 11.46, 14.29], [6.27, 4.35, 4.47], [12.91, 2.88, 0.61], [5.31, 1.66, 0.0], [4.46, 2.52, 6.79], [9.65, 0.17, 9.26], [3.04, 13.08, 6.72], [0.99, 10.85, 12.63], [6.26, 12.77, 14.35], [2.48, 13.59, 13.79], [8.15, 8.87, 7.66], [12.79, 13.52, 9.38], [4.08, 4.4, 10.22], [1.1, 8.25, 4.08], [11.41, 3.97, 6.87], [14.16, 12.65, 6.5], [5.77, 8.11, 10.05], [4.42, 2.57, 3.33], [9.56, 5.95, 9.17]], "S": [[1.5, 10.16, 0.31], [0.05, 6.7, 0.24], [7.0, 0.37, 0.66], [4.5, 9.73, 11.15], [6.27, 9.72, 8.51], [9.03, 5.88, 11.31], [10.97, 2.3, 11.08], [9.78, 3.89, 8.4], [3.04, 2.21, 5.05], [3.62, 1.59, 1.54], [2.82, 9.5, 3.42], [10.3, 2.98, 5.14], [14.04, 3.0, 4.98], [13.82, 11.71, 8.68], [6.6, 2.22, 3.85], [10.15, 9.79, 2.22], [12.37, 9.24, 14.05], [4.93, 7.54, 5.67], [13.65, 12.23, 12.69], [1.31, 14.33, 7.17], [13.48, 1.23, 13.63], [10.3, 12.24, 13.86], [7.35, 11.53, 1.45], [14.25, 0.54, 10.27], [4.2, 12.4, 0.54], [7.91, 6.68, 7.86], [2.51, 12.2, 11.86], [12.93, 12.23, 1.88], [13.71, 8.95, 2.99], [4.6, 4.78, 3.06], [5.66, 4.42, 6.61], [6.25, 4.3, 9.98], [0.8, 9.03, 11.31], [0.46, 3.63, 1.4], [7.93, 5.78, 4.28], [1.43, 6.07, 3.71], [10.98, 13.14, 10.56], [11.97, 1.68, 2.24]], "Te": [[3.33, 6.79, 9.3], [11.71, 10.67, 5.48], [11.71, 7.45, 8.98], [12.09, 0.15, 7.0], [8.59, 8.82, 13.16], [0.54, 8.58, 6.6], [3.64, 6.96, 13.59], [8.42, 9.37, 5.11], [11.24, 4.62, 14.02], [9.53, 13.54, 3.79], [0.14, 4.17, 11.32], [9.17, 2.85, 0.17], [6.27, 0.61, 7.04], [8.18, 7.04, 0.77], [2.75, 2.71, 8.77], [4.77, 13.45, 8.64], [5.8, 7.99, 1.82], [3.7, 13.15, 4.24], [5.84, 11.47, 4.75], [14.04, 5.15, 8.79], [6.34, 3.99, 13.87], [11.84, 5.69, 3.13], [7.07, 12.38, 11.88], [10.16, 9.92, 8.9], [11.91, 6.56, 6.05], [7.79, 0.56, 11.28], [8.38, 12.5, 7.84], [4.03, 0.93, 12.33], [3.46, 4.24, 12.88], [2.68, 10.3, 7.32]]}}, "density": {"method": "The volume that VASP's r²SCAN+rVV10 gave after the learned potential's quench.", "known_error": "It was about 4% under the measured density in 32 chalcogenide glasses and films.", "g_per_cm3": 4.08}, "thermal_conductivity": {"method": "Calculated by the harmonic theory of Allen and Feldman, in r²SCAN+rVV10 without spin, by our plane-wave PAW DFT code. That relaxed the cell's atoms again at its volume, to 0.003 eV/Å, and found its force constants by perturbation theory, at 300 eV and Γ. They were interpolated to 4×4×4 wavevectors, with the long-ranged forces of the Born charges. A mode's diffusivity sums its couplings to the others by the heat flux, and we gave that sum's delta function a Gaussian's standard deviation of 0.46 meV, which is four spacings of the lower half of the modes. The modes have Bose–Einstein statistics, and the structure is frozen at every temperature. Anharmonicity, the long free paths of sound waves, any electrons' heat and a film's interfaces are left out.", "known_error": "It usually reads low, and it failed its check on changes. For about 35 chalcogenide glasses and films at room temperature, it gave a median of about 0.75 of the measured value, and 0.6 to 1.15 for eight in ten. Most bulk selenides read about 0.7, as did Ge₂Sb₂Te₅, the best-measured film, while one laboratory's films and two Te-rich glasses mostly read high. It followed the changes among bulk Ge–Ga–Se glasses, but among like tellurides it did worse than assuming none. Other temperatures are unchecked, and many such glasses soften or crystallise below 600 K.", "at_300_k_w_per_m_k": 0.144, "along_x_y_and_z_at_300_k_w_per_m_k": [0.137, 0.147, 0.15], "by_temperature_w_per_m_k": {"100 K": 0.126, "150 K": 0.135, "200 K": 0.14, "250 K": 0.143, "300 K": 0.144, "400 K": 0.146, "500 K": 0.147, "600 K": 0.147}}, "dielectric_response": {"method": "Perturbation theory in r²SCAN+rVV10 by our DFT code, on one shifted k-point, with the ions' part from the harmonic modes at Γ. One soft mode can dominate that part in a cell.", "known_error": "These weren't checked against measurements, and defect levels in a quenched cell's gap can inflate them. In 99 chalcogenide cells the electronic constant was a median 6% above that of a method in VASP, and the static one 9%. In this cell, the program warned that the k-points may be too few for this response.", "electronic_dielectric_constant": 8.35, "static_dielectric_constant": 13.9, "mean_born_charges_e": {"Ge": 2.37, "S": -1.69, "Te": -0.39}}, "run_times": ["r²SCAN+rVV10 relaxation, perturbation theory with a field and Allen–Feldman sums in our DFT code (100 atoms): 927 s on 16 vCPUs (AMD EPYC)."]}